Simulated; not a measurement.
{"formula": "Sr3SiP4", "space_group": "Pnma", "property": "refractive index and optical absorption", "method": {"name": "r²SCAN by independent particles, moved to HSE06's gap, without excitons, local fields, phonons or spin–orbit coupling", "program": "dft", "known_error": "In our tests on 54 crystals with direct gaps over 1.2 eV, it missed the refractive index measured below the gap by 3% on average, while Abbe numbers were about a quarter too high, and absorption near the edge was often only half the measured."}, "notes": ["Local fields, which are strong in a molecule or a molecular ion, would lower the index most along its bonds, and can halve the birefringence.", "The onsets share the error of HSE06's gap. In our tests on 150 semiconductors to which it gave 1 to 4 eV, HSE06 missed the measured gap by 0.3 eV on average, and was up to about 1 eV too narrow in ionic ones.", "The remaining notes are on the crystal's structure and ground state.", "The gap in r²SCAN is typically 20 to 30% too narrow, by our tests."], "caution": "Some of these results are doubtful; see the notes after them.", "values": {"refractive_index_at_long_wavelengths": 3.09, "electronic_permittivity": 9.56, "refractive_index_at_589_nm": 4.15, "refractive_index_at_589_nm_by_polarisation": {"along a": 4.02, "along b": 4.78, "along c": 3.67}, "birefringence_at_long_wavelengths": 0.326, "birefringence_at_589_nm": 1.116, "abbe_number": null, "onset_of_direct_absorption_at_1_per_μm_eV": 1.98, "onset_above_band_gap_eV": 0.03, "onset_of_direct_absorption_at_10_per_μm_eV": 2.15, "direct_absorption_at_589_nm_per_μm": 6.8, "efficiency_of_an_ideal_solar_cell_0.5_μm_thick_by_direct_absorption_percent": 22.8}, "structure": {"cell": {"a": 8.101, "b": 10.204, "c": 9.522}, "sites": [["Sr", "4c", 0.1668, 0.25, 0.0823], ["Sr", "8d", 0.0408, 0.5482, 0.3106], ["Si", "4c", 0.2705, 0.25, 0.5473], ["P", "4c", 0.0496, 0.25, 0.4073], ["P", "4c", 0.2065, 0.25, 0.7695], ["P", "8d", 0.1247, 0.5461, 0.9676]], "relaxed_in": "r²SCAN", "starting_structure": "a calculated one from the Alexandria database"}, "ground_state": {"method": "r²SCAN", "program": "dft", "energy_above_hull_meV_per_atom": 60, "magnetic_order": "none"}, "notes_on_the_results": {"notes": ["Every transition is moved up by 0.36 eV, which makes the least direct gap 1.97 eV, as in HSE06. That is also its band gap, to within 0.02 eV.", "The transition across r²SCAN's least direct gap, at Γ, is forbidden or nearly so: its Kane energy 2|p|²/m is under 0.01 eV. The first transition at that point whose mean Kane energy is 1 eV or more lies 0.05 eV higher.", "Some polarisation reaches 1 per μm at 1.97 eV, and at 2.13 eV all of them do, a spread of 0.16 eV. By axis, it is first reached at 2.12 eV along a, 1.97 eV along b and 2.13 eV along c.", "Up to 9 eV, the mean ε₂, smoothed by 0.1 eV, has peaks of 9.9 at 2.5 eV and 14 at 3.4 eV.", "Light of 589 nm lies above the direct gap, so the index there is the real part of a complex one, which we haven't tested and which can change fast with the wavelength. The mean index rises by 0.0106 from 656 to 486 nm, for an Abbe number of 297.7, which doesn't count, since the crystal absorbs at or near those wavelengths.", "The mean indices, the absorption, its onsets and the efficiency are from n and k averaged over the three principal polarisations, whose permittivities are the eigenvalues of the complex tensor. The electronic permittivity is the mean of those eigenvalues in the static limit, and so needn't be the mean index squared. At 589 nm the three polarisations have indices of 3.67, 4.02 and 4.78, and coefficients 4πk/λ of 0.39, 0.66 and 19 per μm. Where the polarisations differ much, a real film or powder can be far from their mean, depending on its grains' size and orientation.", "Sunlight (AM1.5G) offers 15.7 mA/cm² above the band gap of 1.95 eV, of which a film 500 nm thick on a mirror, with no reflection at its front, absorbs 15.0. With only the radiative loss of a perfect absorber with that gap, a film's efficiency would be 22.8%."]}, "run_times": {"this_property": ["HSE06 single point with band energies (32 atoms, 3×3×3 k-mesh, bands at 10 k-points): 44 s on 32 vCPUs (AMD EPYC).", "r²SCAN single point with independent-particle optics (32 atoms, 24 k-points, 12-point k-mesh for the optics, 311 bands, k·p interpolation between the k-points): 4.3 min on 4 vCPUs (AMD EPYC).", "r²SCAN single point with independent-particle optics (32 atoms, 24 k-points, 1 k-point for the optics, 115 empty bands): 66 s on 4 vCPUs (AMD EPYC).", "Together these used 45 vCPU-minutes."]}}